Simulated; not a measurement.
{"formula": "Y5Pd2", "space_group": "C2/c", "property": "orbital make-up of the electronic states", "method": {"name": "r²SCAN, with Löwdin's projections of the states", "program": "our DFT code", "known_error": "In our tests on 61 crystals, our DFT code and VASP agreed within 0.05 eV on a centre and 1 point on a share nine times in ten, but another choice of orbitals often changes a share by 10 to 60% of itself, and typically moves a centre by 0.1 eV, or by 0.3 for an early metal's d and 0.7 for a metal's p."}, "notes": ["Our DFT code projects the states on free atoms' orbitals, made orthogonal by Löwdin's method, and our own script averages over energy, so counts and shares are approximate."], "caution": "The crystal's structure or ground state is in some doubt; see the notes after the results.", "values": {"filled_shells": null, "shares_at_the_fermi_level_percent": null}, "structure": {"cell": {"a": 16.809, "b": 6.553, "c": 7.047, "beta": 96.56}, "sites": [["Y", "4e", 0, 0.0676, 0.25], ["Y", "8f", 0.0958, 0.3906, 0.925], ["Y", "8f", 0.2185, 0.064, 0.3122], ["Pd", "8f", 0.1104, 0.2024, 0.5689]], "relaxed_in": "r²SCAN", "starting_structure": "a calculated one from the Alexandria database"}, "ground_state": {"method": "r²SCAN", "program": "our DFT code", "energy_above_hull_meV_per_atom": 12, "magnetic_order": "ferromagnetic", "kind_of_order_is_decided_in_this_method": false}, "notes_on_the_results": {"notes": ["A run for this analysis departs from the ground state's: a moment differs by 0.30 μB. So one of the two isn't converged, or they are in different states. For that reason its figures, which follow, don't count as the crystal's values. Filled states per atom, of the shells that this analysis covers, with their centre, and in brackets their mean energies around the 10% and the 90% mark: Y 4d, 2.0 electrons at −1.43 eV (−3.81 to −0.14); Pd 4d, 9.2 electrons at −3.70 eV (−4.01 to −3.35). Energies are from the Fermi level, and states are counted down to −12 eV, or −17 for Y 4d. A shell may have gaps between its marks, and a little weight in a distant band can pull either one far out. The d shell of Y is wide enough to take in part of its neighbours' states, so its count can be too high.", "A run for this analysis departs from the ground state's: a moment differs by 0.30 μB. So one of the two isn't converged, or they are in different states. For that reason its figures, which follow, don't count as the crystal's values. States at the Fermi level, per eV and per atom of each element: Y 4d 1.270 and Pd 4d 0.147. So the states there are 78% Y 4d, 4% Pd 4d and 19% in other orbitals. The d shell of Y is wide enough to take in part of its neighbours' states, so its share can be too high. All the states, of both spins, per eV and atom: 1.166 at the Fermi level. Below it they average 1.279 over 0.3 eV and 0.735 over 1.5 eV, and above it 1.222 and 1.147. Within 1.5 eV of the Fermi level, and averaged over about 0.1 eV, that density is highest (1.68) at +1.30 eV. It is lowest (0.36) at −1.10 eV.", "The remaining notes are on the crystal's structure and ground state.", "The magnetic order is undecided, since the lowest states are too close to rank with confidence. DFT often gives a metal weak moments that the real one lacks, so this one's may not be real."]}, "run_times": {"this_property": ["Our DFT code, r²SCAN single point with density of states, 2 runs (14 atoms, 1,210-point k-mesh for the density of states, spin-polarised): 6.7 min (180 k-points) and 15 min (648 k-points) on 16 vCPUs (AMD EPYC)."]}}